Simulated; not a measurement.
{"conductor": "Cu (fcc)", "boundary": "Σ5 (310)[001] symmetric tilt boundary", "disorientation_deg": 36.9, "guest": "C", "series": ["The resistance that guests add to the Σ5 (310)[001] symmetric tilt boundary of Cu (fcc)", "The resistance that C adds to conductors' grain boundaries"], "method": "Landauer transmission at zero bias between two semi-infinite perfect crystals, from plane-wave PAW DFT in our DFT code, in r²SCAN, PBEsol and LAK (the meta-GGA of Lebeda, Aschebrock and Kümmel), all on one structure. The junction's potential comes from a slab of 85 atoms, with about 15 Å or more of each crystal, k-points that span 38 Å or more, a Gaussian smearing of 0.1 eV and no search for lower electronic states. The program then solved that slab again with Fermi–Dirac occupations at 300 K, on k-points that it chose for an error of 1% in the resistance (308 inequivalent ones in r²SCAN, where the table of runs counts the first run's). Each crystal's potential comes from a bulk run of its own. The plane waves fade out smoothly around 450 eV in r²SCAN, 390 eV in PBEsol and 570 eV in LAK. The conductance per area, G, is averaged over the electrons' energies at 300 K, with the atoms at rest, and is summed over 1,038 inequivalent k-points in r²SCAN, which the program refined. With G₁ and G₂ the perfect crystals' ballistic conductances, the specific resistance is 1/G − (1/G₁ + 1/G₂)/2, a formula that takes the arriving electrons' directions to be randomised. 1 fΩ m² is 10⁻¹⁵ Ω m². Those sizes and methods are of the cell with 4.95 guests per nm². The clean boundary has the same cutoffs, in its own repeat.", "structure_found_by": "The clean boundary is flat, ordered and at 0 K. 1,189 trials on interatomic potentials, ranked by the learned potential PET-MAD, proposed its forms. r²SCAN relaxed the best in a periodic bicrystal, whose boundaries are about 12 Å apart, and this is the lowest that ended soundly, or the simplest that ties with it. It was then set between two perfect crystals at r²SCAN's lattice, which were held at the offset of that bicrystal's grains, and r²SCAN relaxed the 17 Å between them again, in a slab with about 7 Å or more of each. At 1.24 guests per nm², a learned potential proposed the guest's sites, r²SCAN relaxed 7 of them, and the lowest sound one was taken. Each denser cell starts from that site in a smaller repeat, with no new search, so it needn't be the lowest form at its coverage, and whether it would form wasn't calculated. Every cell was relaxed as a bicrystal with guests at one of its two boundaries, whose grains could part and slide, and then between perfect crystals as the clean one was. The guests are an ordered array, and not a random one. The dilute guest had no moment over 0.1 μB, so no cell has spin.", "tests": "On 15 ordered grain boundaries in 11 conductors, 25 Å of each crystal in the slab changed the resistance by at most 0.5%. Relaxing a region about 10 Å thicker around each of those boundaries changed its resistance by at most 2%. As a second code, SIESTA with TBtrans repeated 200 of our smaller ordered boundaries in PBEsol, on the same structures and by the same formula. Of those, 95 had a guest, and 183 were drawn at random. It gave no result on 2 more. Our DFT code's whole resistance differed from SIESTA's by a median 1.3%, and by at most 20%. In seven null tests, in which the guest was the host's own atom in a shaken supercell, the resistance came within 1.5% of the clean boundary's, and our margin for a real change is twice that. Without the refined run, what the guests add in the main method moved by a median 0.2% of the clean boundary's resistance, and by at most 3%, in 51 cells of 19 cases. A null test at copper's coherent twin was then 3.6% off, so without that run the margin is 7% at a boundary that reflects under a tenth.", "lab_check": "We found no usable measurement of what a known amount of an impurity adds to a boundary's resistance. On elemental metals' clean boundaries this method missed its lab check, as in earlier studies, since real polycrystals resisted up to several times as much.", "the_dilute_site": {"about": "In r²SCAN, PBEsol and RPBE, on r²SCAN's structures, scaled to each method's lattice, at a fixed length and at 0 K. A negative energy favours the boundary over the guest's lowest site in the bulk. In 20 tests, twice the area moved such an energy by about 0.04 eV on average (3 to 6% of the mean size), and by 0.2 eV at most. The lab check above isn't of these energies.", "sort": "an added atom", "distance_from_the_boundary's_plane_A": 0.0, "segregation_energy_eV": {"r²SCAN": -0.96, "PBEsol": -0.95, "RPBE": -0.72}}, "by_coverage": [{"guests_per_nm2": 1.24, "guests'_spacing_along_their_rows_and_between_those_A": [9.1, 8.8], "results": {"r²SCAN": {"specific_resistance_fOhm_m2": 0.301, "conductance_per_fOhm_m2": 0.8516, "perfect_crystal's_ballistic_conductance_per_fOhm_m2": 1.15, "percent_of_channels_reflected": 25.7, "program's_estimate_of_the_k_sum's_error_in_the_conductance_percent": 0.6}, "PBEsol": {"specific_resistance_fOhm_m2": 0.295, "conductance_per_fOhm_m2": 0.8577, "perfect_crystal's_ballistic_conductance_per_fOhm_m2": 1.15, "percent_of_channels_reflected": 25.3, "program's_estimate_of_the_k_sum's_error_in_the_conductance_percent": 0.6}, "LAK": {"specific_resistance_fOhm_m2": 0.312, "conductance_per_fOhm_m2": 0.8423, "perfect_crystal's_ballistic_conductance_per_fOhm_m2": 1.14, "percent_of_channels_reflected": 26.3, "program's_estimate_of_the_k_sum's_error_in_the_conductance_percent": 0.6}}, "clean_boundary's_specific_resistance_fOhm_m2": {"r²SCAN": 0.153, "PBEsol": 0.152, "LAK": 0.157}, "added_resistance_fOhm_m2": {"r²SCAN": 0.148, "PBEsol": 0.143, "LAK": 0.155}, "added_as_percent_of_the_clean": {"r²SCAN": 97, "PBEsol": 95, "LAK": 99}, "agreement": "All 3 methods with a value have it raise the resistance, by 95% to 99%.", "in_r²SCAN": {"guest's_neighbours_within_1.25_times_its_shortest_bonds_A": {"Cu": [1.95, 1.95, 1.97, 1.99, 1.99, 2.17, 2.18]}, "widening_over_the_clean_boundary_A": 0.07, "grains'_slide_from_the_start_A": 0.0, "largest_change_in_a_distance_under_3.5_A_from_the_start_A": 0.03, "guest's_Bader_charge_e": -1.06}}, {"guests_per_nm2": 2.47, "guests'_spacing_along_their_rows_and_between_those_A": [6.7, 6.1], "results": {"r²SCAN": {"specific_resistance_fOhm_m2": 0.489, "conductance_per_fOhm_m2": 0.7333, "perfect_crystal's_ballistic_conductance_per_fOhm_m2": 1.14, "percent_of_channels_reflected": 35.9, "program's_estimate_of_the_k_sum's_error_in_the_conductance_percent": 0.7}, "PBEsol": {"specific_resistance_fOhm_m2": 0.479, "conductance_per_fOhm_m2": 0.7399, "perfect_crystal's_ballistic_conductance_per_fOhm_m2": 1.15, "percent_of_channels_reflected": 35.5, "program's_estimate_of_the_k_sum's_error_in_the_conductance_percent": 0.7}, "LAK": {"specific_resistance_fOhm_m2": 0.506, "conductance_per_fOhm_m2": 0.7235, "perfect_crystal's_ballistic_conductance_per_fOhm_m2": 1.14, "percent_of_channels_reflected": 36.6, "program's_estimate_of_the_k_sum's_error_in_the_conductance_percent": 0.7}}, "clean_boundary's_specific_resistance_fOhm_m2": {"r²SCAN": 0.153, "PBEsol": 0.152, "LAK": 0.157}, "added_resistance_fOhm_m2": {"r²SCAN": 0.336, "PBEsol": 0.328, "LAK": 0.349}, "added_as_percent_of_the_clean": {"r²SCAN": 220, "PBEsol": 216, "LAK": 222}, "agreement": "All 3 methods with a value have it raise the resistance, by 216% to 222%.", "in_r²SCAN": {"guest's_neighbours_within_1.25_times_its_shortest_bonds_A": {"Cu": [1.94, 1.96, 1.96, 1.97, 1.97, 2.2, 2.21]}, "widening_over_the_clean_boundary_A": 0.11, "grains'_slide_from_the_start_A": 0.0, "largest_change_in_a_distance_under_3.5_A_from_the_start_A": 0.35, "guest's_Bader_charge_e": -1.05}}, {"guests_per_nm2": 4.95, "guests'_spacing_along_their_rows_and_between_those_A": [3.6, 5.6], "results": {"r²SCAN": {"specific_resistance_fOhm_m2": 0.711, "conductance_per_fOhm_m2": 0.6306, "perfect_crystal's_ballistic_conductance_per_fOhm_m2": 1.14, "percent_of_channels_reflected": 44.9, "program's_estimate_of_the_k_sum's_error_in_the_conductance_percent": 0.5}, "PBEsol": {"specific_resistance_fOhm_m2": 0.69, "conductance_per_fOhm_m2": 0.64, "perfect_crystal's_ballistic_conductance_per_fOhm_m2": 1.15, "percent_of_channels_reflected": 44.2, "program's_estimate_of_the_k_sum's_error_in_the_conductance_percent": 0.6}, "LAK": {"specific_resistance_fOhm_m2": 0.747, "conductance_per_fOhm_m2": 0.6161, "perfect_crystal's_ballistic_conductance_per_fOhm_m2": 1.14, "percent_of_channels_reflected": 46.0, "program's_estimate_of_the_k_sum's_error_in_the_conductance_percent": 0.6}}, "clean_boundary's_specific_resistance_fOhm_m2": {"r²SCAN": 0.153, "PBEsol": 0.152, "LAK": 0.157}, "added_resistance_fOhm_m2": {"r²SCAN": 0.558, "PBEsol": 0.539, "LAK": 0.589}, "added_as_percent_of_the_clean": {"r²SCAN": 364, "PBEsol": 355, "LAK": 375}, "agreement": "All 3 methods with a value have it raise the resistance, by 355% to 375%.", "in_r²SCAN": {"guest's_neighbours_within_1.25_times_its_shortest_bonds_A": {"Cu": [1.82, 1.82, 1.96, 1.98, 2.0, 2.14]}, "widening_over_the_clean_boundary_A": 0.28, "grains'_slide_from_the_start_A": 0.08, "largest_change_in_a_distance_under_3.5_A_from_the_start_A": 0.35, "guest's_Bader_charge_e": -1.08}}], "the_boundary": {"about": "In r²SCAN, for the clean boundary in the periodic bicrystal. A bond joins atoms within 3.05 Å. An atom is disturbed if its neighbours lie, as a root mean square, over a tenth of the shortest bond from their places in either grain.", "lattice_constants_A": [3.576, 3.576, 3.576], "energy_J_m2": 0.972, "excess_volume_A3_per_A2": 0.33, "repeat's_area_A2": 20.2, "the_boundary's_plane_is": "a mirror", "disturbed_atoms_per_nm2": 29.7, "net_bonds_missing_per_nm2": 14.8, "shortest_distances_A": {"bicrystal": {"Cu–Cu": 2.29}, "bulk": {"Cu–Cu": 2.53}}}, "structure_at_4.95_guests_per_nm2": {"guest's_place_among_the_atoms_between_counted_from_0": 16, "repeat_in_the_plane_A": [[3.5757, 0.0, 0.0], [0.0, 5.6536, 0.0]], "lower_crystal": {"fills_the_heights_below_A": 2.983, "vectors_A": [[-3.5757, 0.0, 0.0], [0.0, -5.6536, 0.0], [1.7878, -1.6961, 0.5654]], "atoms_A": [["Cu", 2.682, 4.812, 6.093]]}, "atoms_between_A": [["Cu", 0.894, 1.988, 3.262], ["Cu", 2.682, 0.292, 3.825], ["Cu", 0.894, 4.244, 4.394], ["Cu", 2.682, 2.547, 4.967], ["Cu", 0.894, 0.853, 5.519], ["Cu", 2.682, 4.816, 6.08], ["Cu", 0.894, 3.116, 6.651], ["Cu", 2.682, 1.413, 7.233], ["Cu", 0.894, 5.379, 7.783], ["Cu", 2.682, 3.705, 8.344], ["Cu", 0.894, 1.972, 8.898], ["Cu", 2.682, 0.292, 9.528], ["Cu", 0.894, 4.246, 10.047], ["Cu", 2.682, 2.564, 10.516], ["Cu", 0.894, 0.895, 11.52], ["Cu", 2.682, 4.716, 11.704], ["C", 2.682, 1.038, 11.812], ["Cu", 2.681, 2.635, 12.94], ["Cu", 0.894, 4.325, 13.377], ["Cu", 2.682, 0.378, 13.845], ["Cu", 0.894, 2.066, 14.557], ["Cu", 2.682, 3.806, 15.081], ["Cu", 0.894, 5.466, 15.638], ["Cu", 2.682, 1.493, 16.182], ["Cu", 0.894, 3.208, 16.782], ["Cu", 2.682, 4.903, 17.348], ["Cu", 0.894, 0.939, 17.903], ["Cu", 2.682, 2.631, 18.455], ["Cu", 0.894, 4.33, 19.036], ["Cu", 2.682, 0.378, 19.599], ["Cu", 0.894, 2.072, 20.163]], "upper_crystal": {"fills_the_heights_above_A": 20.442, "vectors_A": [[3.5757, 0.0, 0.0], [0.0, 5.6536, 0.0], [-1.7878, 1.6961, 0.5654]], "atoms_A": [["Cu", 2.682, 4.895, 17.332]]}}, "run_times": ["r²SCAN relaxation between two leads, in our DFT code, 4 runs (54 to 217 atoms): 11 to 27 s each on one H200.", "r²SCAN relaxation of a bicrystal and its third vector, in our DFT code, 4 runs (80 to 161 atoms): 10 to 12 s each on one H200.", "r²SCAN transmission in our DFT code, 4 runs (84 to 337 atoms): 91 to 5,488 s each on one H200.", "PBEsol transmission in our DFT code, 4 runs (84 to 337 atoms): 92 to 2,925 s each on one H200.", "LAK transmission in our DFT code, 4 runs (84 to 337 atoms): 112 to 5,976 s each on one H200.", "r²SCAN relaxation of a bicrystal and its third vector, in our DFT code, 2 runs (40 to 41 atoms): 17 to 130 s each on 16 vCPUs (AMD EPYC)."]}